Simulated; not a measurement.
{"formula": "AgAu3Zn", "space_group": "P-1", "property": "plasma frequency and Fermi velocity", "method": {"name": "r²SCAN", "program": "The DFT code and BoltzTraP2 26.3.1", "known_error": "In our tests on 28 metals, its plasma frequencies missed the measured ones by 13% in the median and were mostly too high, most of all in the magnets Fe and FeSn, at 1.7 and 2.6 times the measured."}, "notes": ["The sums over the Fermi surface are at 300 K, without spin–orbit coupling. The plasma frequency is Drude's, unscreened. All electrons are taken to have one mean free path λ, which isn't calculated. Correlations that make electrons heavier are left out.", "The remaining notes are on the crystal's structure and ground state.", "The crystal's structure is within 0.1 Å of space group C2/m."], "caution": "Some of these results are doubtful; see the notes after them.", "values": {"plasma_frequency_eV": 7.26, "rms_fermi_velocity_1e5_m_per_s": 11.7, "resistivity_times_mean_free_path_1e-16_ohm_m2": 11.3, "lowest_plasma_frequency_eV": 6.83, "highest_plasma_frequency_eV": 7.61, "resistivity_times_mean_free_path_along_best_axis_1e-16_ohm_m2": 9.88, "resistivity_times_mean_free_path_along_worst_axis_1e-16_ohm_m2": 13.2}, "structure": {"cell": {"a": 2.94, "b": 7.592, "c": 7.859, "alpha": 103.81, "beta": 100.59, "gamma": 90.06}, "sites": [["Ag", "2i", 0.0942, 0.043, 0.1868], ["Au", "2i", 0.3016, 0.156, 0.6032], ["Au", "2i", 0.3084, 0.6488, 0.6164], ["Au", "2i", 0.499, 0.2882, 0.9995], ["Zn", "2i", 0.1111, 0.5595, 0.2221]], "relaxed_in": "r²SCAN", "starting_structure": "a calculated one from the Alexandria database"}, "ground_state": {"method": "r²SCAN", "program": "dft", "energy_above_hull_meV_per_atom": 0, "magnetic_order": "none"}, "notes_on_the_results": {"notes": ["The plasma frequency is 7.61 eV along a, 7.33 at 3° from the normal to the ab plane and 6.83 at 3° from b, with a root mean square of 7.26. On their own k-mesh, these sums have 0.25 states per eV and atom at the Fermi level.", "The resistivity times λ is 9.88 × 10⁻¹⁶ Ω m² along a, 11.3 normal to the ab plane and 13.2 along b, with a harmonic mean of 11.3.", "A check of the slopes at some points suggests that the interpolation makes the plasma frequency about 4% too low."]}, "run_times": {"this_property": ["r²SCAN single point with band energies, 32 runs (10 atoms, 325 k-points): from 19 s (bands at 242 k-points) to 36 s (bands at 840 k-points) on 16 vCPUs, summing to 16 min.", "BoltzTraP2, band interpolation and Boltzmann transport, 3 runs (10 atoms, 7 bands): from 14 s (674 irreducible k-points) to 26 s (1,871 irreducible k-points) on 4 vCPUs (AMD EPYC), summing to 56 s.", "BoltzTraP2, band interpolation and Boltzmann transport, 2 runs (10 atoms, 7 bands): 92 s (5,154 irreducible k-points) and 11 min (14,282 irreducible k-points) on 32 vCPUs.", "Together these used 11 vCPU-hours."]}}